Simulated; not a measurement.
{"formula": "Ba2YAuO6", "space_group": "Fm-3m", "property": "band gap", "method": {"name": "HSE06, without phonons or spin–orbit coupling, but for the values that name the coupling", "program": "dft", "known_error": "In our one test on a compound with trivalent Cu, Ag or Au, the mixed-valent AgO, HSE06's gap was a few tenths of an eV narrower than the measured one, though it often overstates other metals' gaps between d levels."}, "notes": ["If this gap lies between the filled and the empty d levels of Au, excitations within that shell can absorb light far below it.", "The change that spin–orbit coupling makes to the gap is from HSE06 made self-consistent with it."], "values": {"band_gap_eV": 3.39, "gap_type": "direct", "valence_top_at": "X", "conduction_bottom_at": "X", "least_direct_gap_eV": 3.39, "band_gap_with_spin_orbit_eV": 3.32, "least_direct_gap_with_spin_orbit_eV": 3.32}, "structure": {"cell": {"a": 8.388}, "sites": [["Ba", "8c", 0.25, 0.25, 0.25], ["Y", "4a", 0, 0, 0], ["Au", "4b", 0.5, 0.5, 0.5], ["O", "24e", 0.2622, 0, 0]], "relaxed_in": "r²SCAN", "starting_structure": "a calculated one from the Open Quantum Materials Database"}, "ground_state": {"method": "r²SCAN", "program": "dft", "energy_above_hull_meV_per_atom": 0, "band_gap_eV": 2.14, "band_gap_with_spin_orbit_eV": 2.06, "magnetic_order": "none"}, "notes_on_the_results": {"notes": ["In hindsight, the test on AgO probably shows no error of HSE06's."]}, "run_times": {"this_property": ["HSE06 single point (10 atoms, 4×4×4 k-mesh): 9 s on 16 vCPUs (AMD EPYC).", "HSE06 single point with band energies (10 atoms, 3×3×3 k-mesh, bands at 1 k-point): 9 s on 16 vCPUs (AMD EPYC).", "HSE06+SOC single point with band energies (10 atoms, 3×3×3 k-mesh, bands at 1 k-point): 49 s on 16 vCPUs (AMD EPYC).", "Together these used 18 vCPU-minutes."]}}